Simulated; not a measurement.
{"formula": "TlGdMo2O8", "space_group": "P-3m1", "property": "effective masses", "method": {"name": "r²SCAN without spin–orbit coupling or phonons, as the bare bands' conductivity masses, averaged over each edge's carriers at 300 K", "program": "The DFT code and BoltzTraP2 26.3.1", "known_error": "We have no test on magnets, whose masses depend strongly on the functional."}, "notes": ["A carrier's mass is the harmonic mean over directions.", "The distance to the next band is the least at one k-point, among the states within 0.1 eV of the edge.", "A density-of-states mass is that of one band with both spins which would hold as many carriers.", "Spin–orbit coupling on its heavy atoms can change the masses markedly.", "The moments are held in their order, which a real crystal may have lost at 300 K. Another order, even of nearly the same energy, can halve or double a heavy mass.", "Values are capped at 50 mₑ. A heavier mass is only rough, and the interpolation's noise can make it far too light.", "The remaining notes are on the crystal's structure and ground state.", "In a wide-gap oxide of Ti, V, Nb, Ta, Mo or W, the gap in r²SCAN is typically 0 to 15% below the measured edge of absorption, by our tests.", "r²SCAN can choose the wrong magnetic order, or give one to a crystal that really has none."], "caution": "The crystal's structure or ground state is in some doubt; see the notes after the results.", "values": {"electron_mass_mₑ": 1.6, "electron_masses_by_direction_mₑ": {"in the ab plane": 1.1, "along c": "over 50"}, "electron_density_of_states_mass_mₑ": 2.9, "effective_density_of_conduction_states_at_300_K_per_cm3": 1.3e+20, "conduction_bottom_at": "A", "distance_to_the_next_conduction_band_of_its_spin_eV": 0.0, "distance_to_the_conduction_bottom_of_the_other_spin_eV": 0.12, "hole_mass_mₑ": 2.3, "hole_masses_by_direction_mₑ": {"in the ab plane": 9.3, "along c": 0.9}, "hole_density_of_states_mass_mₑ": 2.1, "effective_density_of_valence_states_at_300_K_per_cm3": 7.4e+19, "valence_top_at": "A", "distance_to_the_next_valence_band_of_its_spin_eV": 0.27, "distance_to_the_valence_top_of_the_other_spin_eV": 0.07}, "structure": {"cell": {"a": 6.015, "c": 7.584}, "sites": [["Tl", "1a", 0, 0, 0], ["Gd", "1b", 0, 0, 0.5], ["Mo", "2d", "1/3", "2/3", 0.2359], ["O", "2d", "1/3", "2/3", 1.0091], ["O", "6i", 0.1716, 0.8284, 0.3128]], "relaxed_in": "r²SCAN", "starting_structure": "a calculated one from the Open Quantum Materials Database"}, "ground_state": {"method": "r²SCAN", "program": "dft", "energy_above_hull_meV_per_atom": 39, "magnetic_order": "ferromagnetic", "kind_of_order_is_decided_in_this_method": false}, "notes_on_the_results": {"notes": ["Electrons, whose edge lies at A: 1.05 mₑ in the ab plane and 52 along c, with a harmonic mean of 1.56. Their density-of-states mass, that of one band with both spins which would hold as many carriers as all their valleys do, is 2.94 mₑ. Two bands of one spin meet at the edge, to within 5 meV. The other spin's edge lies about 0.12 eV higher.", "The remaining notes are on the crystal's structure and ground state.", "The crystal lies 39 meV per atom above another structure of this formula, one from the Materials Project in space group Pbcn.", "The magnetic order is undecided, since the lowest states are too close to rank with confidence.", "The gap depends on the order: in r²SCAN and on the same k-points, another state, with opposed spins and no net moment, has a gap that is 0.08 eV wider."]}, "run_times": {"this_property": ["r²SCAN single point with band energies, 5 runs (12 atoms, 144 k-points, spin-polarised): from 10 s (bands at 38 k-points) to 25 s (bands at 320 k-points) on 16 vCPUs, summing to 85 s.", "r²SCAN single point with band energies (12 atoms, 144 k-points, bands at 1 k-point, spin-polarised): 13 s on 4 vCPUs (AMD EPYC).", "BoltzTraP2, band interpolation and Boltzmann transport (12 atoms, 16 bands, 436 irreducible k-points): 8 s on 4 vCPUs (AMD EPYC).", "Together these used 24 vCPU-minutes."]}}